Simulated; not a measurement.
{"formula": "Mg3Pd12Sn", "space_group": "P4/mmm", "property": "optical response and colour of a metal", "method": {"name": "r²SCAN", "program": "dft", "known_error": "In our tests on 21 metals, its reflectance near 633 nm missed the measured one by 4 percentage points in the median, but by 19 to 28 in copper, TiN and AuAl₂, and in an earlier test by 38 in VN."}, "notes": ["The spectrum is that of independent particles, without local fields or spin–orbit coupling. The free electrons' damping isn't calculated, but taken as 0.1 eV. The transitions between bands are smeared by 0.1 eV, and their lifetimes, which would smooth peaks and dips, are left out.", "A reflectance is a flat surface's at normal incidence, and the colour is that of its mirror reflection in daylight. They and ε are means over polarisations. The film is free-standing and has that mean ε, and the sunlight is AM1.5G. The sphere is far smaller than the wavelength, and a value for a range is a mean over photon energy.", "The lowest plasmon is taken as the first energy at which ε₁ rises through zero with an ε₂ under 2, or under 5 if that zero is sharp."], "values": {"unscreened_plasma_energy_of_free_electrons_eV": 3.98, "least_unscreened_plasma_energy_over_polarisations_eV": 3.48, "polarisation_of_plasmon_and_onset": "across c", "lowest_plasmon_eV": null, "interband_onset_eV": null, "reflectance_percent": {"450 nm": 62, "550 nm": 59, "633 nm": 60, "650 nm": 60}, "permittivity_at_633_nm": {"ε1": -5.7, "ε2": 20}, "interband_ε2": {"0.5 eV": 123, "0.75 eV": 63, "1 eV": 36, "1.25 eV": 24, "1.5 eV": 22, "2 eV": 19, "3 eV": 10, "5 eV": 4.9}, "plasmonic_quality_−ε1/ε2_at_633_nm": 0.29, "colour_CIELAB": {"L*": 82, "a*": 0, "b*": -2, "C*": 2}, "sunlight_absorbed_by_an_opaque_piece_percent": 34, "daylight_through_a_10_nm_film_percent": 22, "width_of_hyperbolic_range_eV": 0.0, "absorption_of_a_small_sphere_in_water_um2_per_um3": {"400 to 700 nm": 16, "700 to 1350 nm": 5.0}, "mean_interband_ε2_from_800_to_2500_nm": 47}, "structure": {"cell": {"a": 3.965, "c": 15.679}, "sites": [["Mg", "1a", 0, 0, 0], ["Mg", "2g", 0, 0, 0.2479], ["Pd", "1c", 0.5, 0.5, 0], ["Pd", "1d", 0.5, 0.5, 0.5], ["Pd", "2h", 0.5, 0.5, 0.2469], ["Pd", "4i", 0, 0.5, 0.1235], ["Pd", "4i", 0, 0.5, 0.3724], ["Sn", "1b", 0, 0, 0.5]], "relaxed_in": "r²SCAN", "starting_structure": "a calculated one from the Alexandria database"}, "ground_state": {"method": "r²SCAN", "program": "dft", "energy_above_hull_meV_per_atom": 12, "magnetic_order": "none"}, "notes_on_the_results": {"notes": ["The free electrons' plasma energy is 3.98 eV (4.2 across c and 3.5 along c). The plasmon is given for light polarised across c, where the crystal conducts best. That polarisation's ε₁ first rises through zero at 7.25 eV, but with an ε₂ of 2.6 that is too damped to count as a plasmon. With such a loss a zero counts only if its width is under a fifth of its energy, and this one's width is 4.80 eV. That polarisation has no plasmon up to 24 eV.", "For light polarised across c, the ε₂ of the transitions between bands is already over 1 at 0.3 eV, the lowest energy that is looked at, so no onset is given.", "At 633 nm, depending on the polarisation, it reflects 59% across c and 61% along c, a contrast of 2 points.", "The absorption of a small sphere of it in water has no strong, clear peak between 0.5 and 5 eV, but rises to 101 μm² per μm³ by 5 eV. The sphere's plasmon needs ε₁ near −3.5 and a small ε₂."]}, "run_times": {"this_property": ["r²SCAN single point with independent-particle optics (16 atoms, 256 k-points, 128-point k-mesh for the optics, 268 bands, k·p interpolation between the k-points): 8.5 min on 4 vCPUs (Intel Xeon)."]}}